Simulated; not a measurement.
{"formula": "MgAl2TiO6", "space_group": "R3", "property": "doping limits", "method": {"name": "r²SCAN supercells of the charged native defects, at one k-point, corrected for their size, and set against HSE06's band edges", "program": "VASP 6.6.1, with our DFT code for the band edges and the permittivity, and pydefect 0.10.1 for the correction", "known_error": "Where two crystals' limits differed by 0.75 eV or more, the one with the lower value had reached the higher measured carrier density in 26 of 26 p-type pairs, mostly against three oxides, and 36 of 47 n-type ones, and in wide gaps the limits can be too hopeful by 0.7 eV or more."}, "notes": ["The limits are from vacancies of Mg, Al, Ti and O; interstitial Mg, Al, Ti and O; the antisites O on Mg, O on Al, O on Ti, Mg on O, Al on O, Al on Mg, Ti on O, Ti on Mg, Ti on Al, Mg on Al, Mg on Ti and Al on Ti. Net charges are in brackets, with any spin. With its electrons paired, each is taken at its usual charges, or, if it has none, at growing charges of both signs, up to one that is too great for it, and beyond 4 only as far as its ions' full charges lead. Unpaired electrons are tried where one of those states has a level for them. A listed state needn't be the defect's stable one anywhere in the gap, and at a high charge may include carriers that the host traps beside it. The supercell has 80 atoms, and its images lie 9.8 Å apart. There, at one mean-value k-point, away from Γ, VASP relaxed 136 defect structures with PBEsol, and then, with r²SCAN, each defect's best at each charge that it held. A relaxation stops, often at its first step in the second functional, once it is predicted to gain under 4 meV more in the first or 8 meV in the second, and that gain is counted. One that runs out of steps may have up to 50 meV left. The size correction (after Kumagai and Oba) uses a static permittivity of 13.8 to 15.0 by axis.", "A limit is the Fermi level at which the first of these native defects costs nothing, and says nothing of whether a dopant dissolves or is shallow.", "The remaining notes are on the crystal's structure and ground state.", "In a wide-gap oxide of Ti, V, Nb, Ta, Mo or W, the gap in r²SCAN is typically 0 to 15% below the measured edge of absorption, by our tests."], "values": {"host_band_gap_eV": 5.24, "p_type_limit_above_valence_band_eV": 2.4, "n_type_limit_below_conduction_band_eV": 1.05, "growth_for_these_limits": "the best for each doping"}, "structure": {"cell": {"a": 4.918, "c": 13.263}, "sites": [["Mg", "3a", 0, 0, 0], ["Al", "3a", 0, 0, 0.2132], ["Al", "3a", 0, 0, 0.7088], ["Ti", "3a", 0, 0, 0.5036], ["O", "9b", 0.03, 0.3474, 0.7814], ["O", "9b", 0.0552, 0.7004, 0.2782]], "relaxed_in": "r²SCAN", "starting_structure": "a calculated one from the Alexandria database"}, "ground_state": {"method": "r²SCAN", "program": "our DFT code", "energy_above_hull_meV_per_atom": 46, "magnetic_order": "none"}, "notes_on_the_results": {"notes": ["Aligned by the mean electrostatic potential, HSE06's valence-band top lies 0.80 eV below r²SCAN's, and its conduction-band bottom 0.55 eV above r²SCAN's, whose gap is 3.89 eV with the supercell's settings. HSE06 can make a gap this wide too narrow, and both limits too hopeful. In our tests the limits were up to 0.7 eV too hopeful in main-group oxides and nitrides, and the gaps fell shortest in salts, while those of titanates and a tantalate were about right. The chemical potentials are bounded by the crystal's competing phases, calculated in our DFT code with r²SCAN at 0 K, and by O₂ at 1000 K and 1 bar, with free energies from CODATA and the NIST-JANAF tables. Any lower form of its own formula is ignored. These energies put the crystal 46 meV per atom above its competing phases of other formulas, so it is taken as level with them, which narrows the chemical potentials' range or fixes them.", "p-type limit: 2.40 eV, counted from the valence-band top into the gap. With the Fermi level there, Al on Mg (+) costs nothing. This is with chemical potentials, counted from the elements at 0 K, of −5.14 eV for Mg, −6.62 eV for Al, −7.78 eV for Ti and −1.10 eV for O, in equilibrium with O₂ gas at 1000 K and 1 bar, solid Al₂O₃ from the Materials Project, solid MgAl₂O₄ from the Materials Project and solid MgTi₂O₅ from the Materials Project.", "In that growth, with the Fermi level at the valence-band top, the formation energies, in the order in which the donors would pin it, are −2.40 eV for Al on Mg (+), −2.28 eV for Ti on Al (+), −4.24 eV for Ti on Mg (2+), −3.37 eV for interstitial Al (3+), −1.92 eV for the O vacancy (2+), −3.35 eV for interstitial Ti (4+), −1.47 eV for interstitial Mg (2+), −3.27 eV for Al on O (5+), −3.79 eV for Ti on O (6+), −0.51 eV for Ti on Mg (+, spin 1/2), −1.33 eV for interstitial Ti (3+, spin 1/2), −1.66 eV for Mg on O (4+), −1.99 eV for Ti on O (5+, spin 1/2), −0.86 eV for Al on O (4+, spin 1/2), 0.31 eV for interstitial Al (2+, spin 1/2), 1.10 eV for Ti on O (4+, spin 1), 0.95 eV for Mg on O (3+, spin 1/2), 2.01 eV for Al on O (3+), 3.70 eV for Ti on O (3+, spin 1/2), 1.52 eV for the O vacancy (+, spin 1/2), 3.92 eV for O on Mg (2+), 4.13 eV for Mg on O (2+), 2.54 eV for interstitial Mg (+, spin 1/2), 6.83 eV for Ti on O (2+), 4.45 eV for O on Mg (+, spin 1/2), 5.43 eV for O on Al (+), 7.31 eV for O on Ti (+, spin 3/2) and 11.59 eV for Ti on O (+, spin 1/2). Al on Mg (+) has 6 O at 1.89 to 2.01 Å, where Mg had 6 O at 2.00 to 2.16 Å.", "n-type limit: 1.05 eV, counted from the conduction-band bottom into the gap. With the Fermi level there, Al on Ti (−) costs nothing. This is with chemical potentials, counted from the elements at 0 K, of −2.44 eV for Mg, −2.57 eV for Al, −2.38 eV for Ti and −3.80 eV for O, in equilibrium with solid Al₂O₃ from the Materials Project, solid MgAl₂O₄ from the Materials Project, solid MgTi₂O₅ from the Materials Project and solid Mg₁₁Ti₂₅O₆₀ from the Materials Project.", "In that growth, with the Fermi level at the conduction-band bottom, the formation energies, in the order in which the acceptors would pin it, are −1.05 eV for Al on Ti (−), −0.90 eV for Mg on Al (−), −1.03 eV for Mg on Ti (2−), −1.14 eV for the Al vacancy (3−), −0.71 eV for the Mg vacancy (2−), 1.14 eV for the Ti vacancy (4−), 4.13 eV for O on Al (5−), 3.60 eV for O on Mg (4−), 2.32 eV for the Al vacancy (2−, spin 1/2), 3.56 eV for the Ti vacancy (3−, spin 1/2), 5.39 eV for O on Al (4−, spin 1/2), 3.11 eV for interstitial O (2−), 4.69 eV for O on Mg (3−, spin 1/2), 4.77 eV for O on Al (3−), 7.58 eV for O on Ti (4−), 2.61 eV for Mg on Ti (−, spin 1/2), 8.28 eV for O on Ti (3−, spin 1/2), 5.71 eV for O on Mg (2−), 2.90 eV for the Mg vacancy (−, spin 1/2), 7.51 eV for O on Al (2−, spin 1/2), 5.04 eV for interstitial O (−, spin 1/2), 10.59 eV for O on Ti (2−), 7.85 eV for O on Mg (−, spin 1/2), 9.99 eV for O on Al (−) and 13.31 eV for O on Ti (−, spin 1/2). Where a defect costs more at a greater charge, by these energies it never takes that charge with the Fermi level in the gap. Al on Ti (−) has 6 O at 1.91 to 1.98 Å, where Ti had 6 O at 1.90 to 2.04 Å.", "O on Mg (4+), O on Mg (3+), O on Al (3+), O on Al (2+) and O on Ti (2+) are left out, since each doesn't hold that charge here, and takes electrons from the valence band or from distant atoms. Mg on O (+), Al on O (+), Al on O (2+), O on Ti (6−), O on Ti (5−), Mg on O (2−), Mg on O (−), Al on O (−), Ti on O (2−) and Ti on O (−) are left out, since each doesn't hold that charge here, and gives electrons to the conduction band or to distant atoms. Whether a defect holds a charge was tested only in PBEsol or r²SCAN, so a state that is left out might be held with the Fermi level between r²SCAN's band edge and HSE06's. One of the runs for O on Al (5−) gave no usable energy, so a cheaper form may have been missed. A hole or an electron in a wide orbital that is made of a band's own states is taken to move with that band's edge from r²SCAN to HSE06. The formation energies above include that change, which is 0.55 eV for Ti on O (+, spin 1/2)."]}, "run_times": {"this_property": ["Our DFT code, r²SCAN single point (10 atoms, 100 k-points): 6 s on 4 vCPUs (Intel Xeon).", "Our DFT code, HSE06 single point with band energies (10 atoms, 4×4×4 k-mesh, bands at 2 k-points): 18 s on 16 vCPUs (Intel Xeon).", "Our DFT code, r²SCAN single point with band energies (10 atoms, 6×6×6 k-mesh, bands at 4 k-points): 11 s on 4 vCPUs (Intel Xeon).", "Our DFT code, r²SCAN DFPT Γ-point phonons, permittivity and Born charges with their ground state (10 atoms, 100 k-points, further k-points of its own for the field's response): 15 s on 16 vCPUs (Intel Xeon).", "pydefect, finite-size charge corrections, 190 runs: 1 to 4 s each on 4 vCPUs, summing to 7.2 min.", "Its runs, timed or not, include those on the perfect crystal, and any on an element, but not those behind its hull of competing phases."]}}